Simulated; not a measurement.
{"material": "amorphous Si₈₆Mg₁₄ oxide", "nominal_atomic_percent": {"Mg": 4.9, "O": 65.03, "Si": 30.07}, "how_its_cells_were_made": "The learned potential PET-MAD-S 1.6 cooled 6 melts of about 100 atoms (starting temperature 4300 to 4500 K) at 94 to 98 K/ps, with its pressure corrected to DFT's, to 45% of their starting temperature, and then to 300 K in a few ps. VASP, in r²SCAN+rVV10 without spin, then relaxed each glass's atoms and volume at 0 K. Springs kept the hot anions from pairing. So fast a quench leaves more disorder than a real glass has, and the composition may really crystallise or unmix.", "cell": "Number 3 of 6. One cell's values scatter about the glass's.", "atoms_in_the_cell": {"Mg": 5, "O": 65, "Si": 30}, "structure": {"method": "A learned potential's quench, last relaxed in r²SCAN+rVV10 by our DFT code.", "cubic_cell_side_angstrom": 11.297, "positions_angstrom": {"Mg": [[10.05, 6.39, 6.94], [6.69, 7.95, 4.21], [4.06, 7.14, 5.31], [10.3, 4.23, 9.3], [0.6, 7.43, 4.87]], "O": [[10.59, 0.47, 0.42], [1.5, 7.13, 9.07], [3.72, 3.84, 8.4], [9.86, 10.53, 7.0], [4.81, 8.33, 3.81], [2.85, 4.51, 10.8], [8.06, 8.71, 6.99], [1.07, 3.86, 4.06], [7.73, 1.54, 10.91], [3.2, 8.96, 8.61], [9.8, 6.19, 1.45], [6.96, 10.51, 0.05], [3.98, 6.43, 8.45], [3.56, 7.46, 10.78], [5.88, 7.64, 6.1], [8.62, 9.61, 4.64], [10.81, 6.04, 3.72], [7.92, 8.14, 10.85], [7.83, 6.65, 8.44], [3.23, 8.67, 1.71], [2.68, 0.57, 1.23], [9.91, 3.82, 4.9], [5.69, 1.4, 6.65], [7.71, 4.23, 9.12], [2.22, 11.05, 10.08], [0.33, 5.68, 5.97], [6.61, 2.27, 1.88], [2.95, 10.43, 3.52], [0.15, 4.82, 11.04], [11.07, 0.38, 9.1], [6.58, 0.44, 8.93], [10.19, 8.36, 2.94], [4.12, 0.06, 8.37], [10.38, 8.11, 5.95], [6.42, 6.1, 10.48], [0.17, 1.68, 2.72], [8.42, 5.08, 6.61], [7.04, 0.83, 4.28], [1.81, 3.42, 1.62], [7.72, 4.05, 0.41], [2.38, 7.96, 4.32], [5.78, 2.82, 4.4], [8.14, 6.8, 3.6], [9.15, 2.2, 1.8], [4.84, 0.72, 2.78], [9.75, 11.02, 2.74], [1.34, 6.0, 1.37], [11.14, 7.57, 11.03], [9.98, 2.62, 10.23], [3.64, 1.99, 10.45], [5.87, 4.96, 7.42], [3.64, 5.44, 6.07], [2.59, 1.78, 3.55], [8.79, 10.63, 9.51], [5.4, 3.76, 10.46], [7.98, 2.54, 6.17], [7.85, 9.21, 2.14], [1.13, 1.97, 10.75], [4.33, 9.92, 10.77], [10.21, 3.49, 7.52], [5.71, 8.34, 0.94], [6.15, 8.39, 8.82], [10.41, 6.27, 8.83], [5.89, 10.14, 6.89], [10.8, 8.98, 8.87]], "Si": [[10.25, 1.02, 1.9], [6.66, 1.92, 5.48], [7.55, 0.14, 10.16], [2.43, 1.07, 11.01], [6.45, 8.65, 7.21], [11.18, 6.24, 0.63], [1.38, 2.7, 3.01], [3.25, 0.52, 2.76], [1.63, 4.59, 0.54], [3.88, 3.52, 9.99], [6.05, 1.66, 3.23], [4.22, 5.12, 7.49], [9.57, 6.8, 2.95], [9.29, 9.28, 6.12], [3.35, 8.85, 3.34], [9.2, 3.58, 6.34], [7.86, 2.5, 0.89], [10.15, 10.46, 8.62], [9.14, 9.6, 3.08], [7.08, 7.36, 9.69], [3.49, 10.32, 9.43], [7.37, 5.21, 7.84], [5.58, 0.19, 7.71], [10.93, 1.4, 10.38], [11.22, 4.77, 4.73], [6.8, 4.52, 10.47], [4.19, 8.61, 0.43], [3.06, 7.46, 9.23], [11.26, 7.52, 9.41], [7.14, 9.05, 0.68]]}}, "density": {"method": "The volume that VASP's r²SCAN+rVV10 gave after the learned potential's quench.", "known_error": "It was 4% from the measured density (root mean square) in 45 oxide glasses and dense films.", "g_per_cm3": 2.31}, "thermal_conductivity": {"method": "Calculated by the harmonic theory of Allen and Feldman, in r²SCAN+rVV10 without spin, by our plane-wave PAW DFT code. That relaxed the cell's atoms again at its volume, to 0.003 eV/Å, and found its force constants by perturbation theory, at 500 eV and Γ. They were interpolated to 4×4×4 wavevectors, with the long-ranged forces of the Born charges. A mode's diffusivity sums its couplings to the others by the heat flux, and we gave that sum's delta function a Gaussian's standard deviation of 1.5 meV, which is four spacings of the lower half of the modes. The modes have Bose–Einstein statistics, and the structure is frozen at every temperature. Anharmonicity, the long free paths of sound waves, any electrons' heat and a film's interfaces are left out.", "known_error": "It usually reads low, and it failed its check on films. For about 55 bulk oxide glasses at room temperature, it gave a median 0.8 of the measured value, and 0.65 to 1.1 for eight in ten. About a quarter of those were measured as diffusivities, which we multiplied by our own heat capacities. For 19 oxide and nitride films the median was 0.8 too, but that range was 0.5 to 1.6, and it predicted the changes between one laboratory's films no better than assuming none. In–Zn and In–Ga–Zn oxides read 0.45 to 0.75, and no oxide of Hf or Zr could be checked. Other temperatures are nearly unchecked, and the cold values can be much lower still, as Si₃N₄'s was at 100 K.", "at_300_k_w_per_m_k": 0.934, "along_x_y_and_z_at_300_k_w_per_m_k": [0.941, 0.872, 0.989], "by_temperature_w_per_m_k": {"100 K": 0.464, "150 K": 0.649, "200 K": 0.776, "250 K": 0.867, "300 K": 0.934, "400 K": 1.02, "500 K": 1.08, "600 K": 1.12}}, "dielectric_response": {"method": "Perturbation theory in r²SCAN+rVV10 by our DFT code, on a shifted 2×2×2 mesh, with the ions' part from the harmonic modes at Γ. One soft mode can dominate that part in a cell.", "known_error": "These weren't themselves checked against measurements. In 356 oxide cells both constants were a median 2% above those of a method in VASP, whose static constant erred by about 25% against measured oxides. That one was 1.6 to 1.8 times too high for five of nine films with much La or Zr, and only 0.4 to 0.6 of the four highest measured constants, those of Nb₂O₅, SrTa₂O₆, LaLuO₃ and a bismuth borate.", "electronic_dielectric_constant": 2.21, "static_dielectric_constant": 4.57, "mean_born_charges_e": {"Mg": 1.99, "O": -1.6, "Si": 3.13}}, "run_times": ["r²SCAN+rVV10 relaxation, perturbation theory with a field and Allen–Feldman sums in our DFT code (100 atoms): 497 s on 16 vCPUs (AMD EPYC)."]}